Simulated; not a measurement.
{"formula": "SrLa4Pd4", "space_group": "I4/m", "property": "electric field gradients and quadrupole couplings", "method": {"name": "r²SCAN", "program": "our DFT code", "known_error": "In our tests on 74 crystals, 83 quadrupole couplings of various elements lay typically 10% from the measured ones, and within 25% four times in five, though small ones can be far off."}, "notes": ["The gradients are for atoms at rest. Vzz is the tensor's principal value of largest size. A coupling is the size of eQVzz/h, for the isotope's tabulated quadrupole moment Q (Stone, IAEA, INDC(NDS)-0833, 2021).", "The gradient at Pd is what is left of large parts that cancel. In our repeats of gradients over 0.3 × 10²¹ V/m² that passed our other checks, our DFT code's and VASP's sizes differed by over a quarter at 3 of 36 sites of Pd and 12 of 55 of Pt."], "caution": "Some of these results are doubtful; see the notes after them.", "structure": {"cell": {"a": 9.726, "c": 5.94}, "sites": [["Sr", "2a", 0, 0, 0], ["La", "8h", 0.1792, 0.3885, 0], ["Pd", "8h", 0.112, 0.6914, 0]], "relaxed_in": "r²SCAN", "starting_structure": "a calculated one from the Alexandria database"}, "values": {"sites": {"Sr": {"Vzz_1e21_V_per_m2": 7.65, "asymmetry": 0.0, "isotope": "87Sr", "quadrupole_coupling_size_MHz": 56.4, "highest_NQR_line_MHz": 9.4}, "La": {"Vzz_1e21_V_per_m2": 4.43, "asymmetry": 0.01, "Vzz_axis": "at right angles to c (towards a neighbouring Pd)", "isotope": "139La", "quadrupole_coupling_size_MHz": 22.1, "highest_NQR_line_MHz": 4.73}, "Pd": {"Vzz_1e21_V_per_m2": -6.12, "asymmetry": 0.1, "isotope": "105Pd", "quadrupole_coupling_size_MHz": 97.6, "highest_NQR_line_MHz": 29.2}}}, "ground_state": {"method": "r²SCAN", "program": "our DFT code", "energy_above_hull_meV_per_atom": 78, "magnetic_order": "none"}, "notes_on_the_results": {"notes": ["Among the atoms of La, Vzz lies along 2 different directions.", "At Sr and Pd, a coarser mesh of k-points may change the gradient by up to a quarter, or by 0.04 × 10²¹ V/m² where it is small."]}, "run_times": {"this_property": ["Our DFT code, r²SCAN single point with electric field gradients, 2 runs (9 atoms): 8 s (768 k-points) and 12 s (1,440 k-points) on 16 vCPUs (AMD EPYC)."]}}